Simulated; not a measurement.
{"formula": "TaRhPd", "space_group": "Cmcm", "property": "relaxed structure and formation energy", "method": {"name": "r²SCAN", "program": "dft", "known_error": "On alloys and other crystals with few anions or none in our tests, it missed measured formation enthalpies by 0.05 eV per atom and volumes by 1.5% on average. Its competing phases and elements may have used any of our builds. Put on one zero, their energies agreed within 0.13 meV per atom in nine of ten, but about one magnetic run in fifty ended in another state."}, "notes": ["The values with spin–orbit coupling rest on a further run, with no atom moved. All the others leave it out.", "The hull is built from a list of measured and predicted phases of these elements, in the same method. Most of those were relaxed by a learned potential and then loosely by DFT, which in a few left the potential's cell as it was.", "In our tests the cohesive energies of 22 transition metals missed by 0.4 eV per atom on average, and a compound carries its elements' errors in proportion.", "The states at the Fermi level are averaged over about 0.1 eV.", "The formation energy is relative to bcc Ta, fcc Rh and fcc Pd (ferromagnetic in r²SCAN, unlike the real metal; the moments lower that metal by about 10 meV per Pd atom).", "Our list of phases has no other structure of this formula, so none was compared."], "structure": {"cell": {"a": 3.203, "b": 13.462, "c": 4.282}, "sites": [["Ta", "4c", 0, 0.0987, 0.25], ["Rh", "4c", 0, 0.4351, 0.25], ["Pd", "4c", 0, 0.7617, 0.25]], "relaxed_in": "r²SCAN", "before_relaxation": {"source": "a calculated one from the Alexandria database", "space_group": "Cmcm", "cell": {"a": 3.314, "b": 13.409, "c": 4.257}, "sites": [["Ta", "4c", 0, 0.0978, 0.25], ["Rh", "4c", 0, 0.4334, 0.25], ["Pd", "4c", 0, 0.7604, 0.25]]}}, "values": {"formation_energy_eV_per_atom": -0.535, "energy_above_hull_meV_per_atom": 9, "cohesive_energy_eV_per_atom": 6.37, "band_gap_eV": 0.0, "states_at_fermi_level_per_eV_per_atom": 0.27, "unenhanced_sommerfeld_coefficient_mJ_per_K2_per_mol_of_atoms": 0.65, "density_g_per_cm3": 14.04, "volume_Å3_per_atom": 15.39, "magnetic_order": "none", "formation_energy_with_spin_orbit_eV_per_atom": -0.538, "band_gap_with_spin_orbit_eV": 0.0, "states_at_fermi_level_with_spin_orbit_per_eV_per_atom": 0.26, "dimensions_of_bonding": 3, "is_polar": false, "nearest_neighbours_Å": {"Pd–Pd": 2.69, "Ta–Rh": 2.71}, "neighbours": {"Ta": "6 Rh (4 at 2.71 and 2 at 2.72 Å), 4 Pd (2 at 2.72 and 2 at 2.85 Å) and 4 Ta (2 at 3.20 and 2 at 3.41 Å)", "Rh": "6 Ta (4 at 2.71 and 2 at 2.72 Å), 4 Rh (2 at 2.76 and 2 at 3.20 Å) and 2 Pd at 2.83 Å", "Pd": "6 Pd (4 at 2.69 and 2 at 3.20 Å), 4 Ta (2 at 2.72 and 2 at 2.85 Å) and 2 Rh at 2.83 Å"}, "lowest_mixture_of_other_formulas": [{"formula": "TaPd2", "space_group": "Immm", "share_of_atoms": 0.5, "formation_energy_eV_per_atom": -0.456, "structure_is_from": "the Materials Project"}, {"formula": "TaRh2", "space_group": "I4_1/amd", "share_of_atoms": 0.5, "formation_energy_eV_per_atom": -0.633, "structure_is_from": "our own calculations"}], "energy_above_that_mixture_meV_per_atom": 9}, "notes_on_the_results": {"notes": ["DFT reaches this structure both by itself and after a learned potential has taken the relaxation's first steps. No distortion of lower symmetry was looked for, except any that an order of spins or orbitals brings, so the crystal may be unstable against one.", "No lower state came from starting with parallel spins.", "Its electrons could fill whole bands, but these overlap the next by at least 0.90 eV."]}, "run_times": {"relaxation_and_ground_state": ["The learned potential PET-MAD, first guess at the structure, which DFT may not use (6 atoms): 21 s on 4 vCPUs (AMD EPYC).", "r²SCAN single point, 10 runs (6 atoms): from 7 s (360 k-points, light settings) to 18 s (360 k-points, spin-polarised, light settings) on 4 vCPUs (AMD EPYC), summing to 2.2 min.", "r²SCAN relaxation, 3 runs (6 atoms): from 14 s (200 k-points, 5 steps) to 31 s (450 k-points, 9 steps) on 4 vCPUs (AMD EPYC), summing to 71 s.", "r²SCAN relaxation (6 atoms, 960 k-points, 9 steps): 19 s on 16 vCPUs (AMD EPYC).", "r²SCAN single point with band energies (6 atoms, 480 k-points, bands at 375 k-points): 9 s on 16 vCPUs (AMD EPYC).", "r²SCAN single point with density of states (6 atoms, 288 k-points, 2,304-point k-mesh for the density of states): 15 s on 4 vCPUs (AMD EPYC).", "r²SCAN+SOC single point with density of states (6 atoms, 288 k-points, 2,304-point k-mesh for the density of states): 24 s on 16 vCPUs (Intel Xeon).", "Together these used 30 vCPU-minutes."]}}